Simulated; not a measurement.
{"formula": "Sc6CrTe2", "space_group": "P-62m", "property": "electric field gradients and quadrupole couplings", "method": {"name": "r²SCAN", "program": "dft", "known_error": "In our tests on 74 crystals, none a known magnet or with a U, 83 quadrupole couplings lay typically 10% from the measured ones, but small ones can be far off, and in four salts with nearly degenerate d orbitals Fe's Mössbauer splittings were mostly 1.6 to 3 times too large."}, "notes": ["The gradients are for atoms at rest. Vzz is the tensor's principal value of largest size. A coupling is the size of eQVzz/h, for the isotope's tabulated quadrupole moment Q (Stone, IAEA, INDC(NDS)-0833, 2021). A site's number counts its element's sites in the structure's order.", "Spin–orbit coupling is left out, which can move the gradients at and beside Te. In our tests it moved some heavy elements' by next to nothing, and Bi's in Bi₂Se₃ by over half.", "The gradients are those of the magnetic state, whose order, uneven filling of the orbitals or slight distortion can give a site a gradient or an asymmetry that the structure's symmetry forbids. Where it makes a site's atoms differ, the largest is given. An NQR line leaves out the hyperfine field of that order, which would split it.", "The remaining notes are on the crystal's structure and ground state.", "r²SCAN can give a metal moments that are too large, or that the real one lacks, and can choose the wrong order.", "r²SCAN puts the magnetic metals Cr, Fe and Co too low in energy beside many of their compounds, so this crystal's energy above the hull may be too high."], "caution": "Some of these results are doubtful; see the notes after them.", "values": {"sites": {"Sc1": {"Vzz_1e21_V_per_m2": -3.76, "asymmetry": 0.25, "Vzz_axis": "at right angles to c (towards a neighbouring Cr)", "isotope": "45Sc", "quadrupole_coupling_size_MHz": 20.0, "highest_NQR_line_MHz": 4.26}, "Sc2": {"Vzz_1e21_V_per_m2": -0.87, "asymmetry": 0.56, "Vzz_axis": "along c", "isotope": "45Sc", "quadrupole_coupling_size_MHz": 4.61, "highest_NQR_line_MHz": 0.955}, "Cr": {"Vzz_1e21_V_per_m2": 2.75, "asymmetry": 0.0, "isotope": "53Cr", "quadrupole_coupling_size_MHz": 9.97, "highest_NQR_line_MHz": 4.98}, "Te": {"Vzz_1e21_V_per_m2": -4.14, "asymmetry": 0.0}}}, "structure": {"cell": {"a": 7.7, "c": 3.974}, "sites": [["Sc", "3f", 0.3952, 0, 0], ["Sc", "3g", 0.7607, 0, 0.5], ["Cr", "1a", 0, 0, 0], ["Te", "2d", "1/3", "2/3", 0.5]], "relaxed_in": "r²SCAN", "starting_structure": "a calculated one from the Alexandria database"}, "ground_state": {"method": "r²SCAN", "program": "dft", "energy_above_hull_meV_per_atom": 7, "magnetic_order": "antiferromagnetic"}, "notes_on_the_results": {"notes": ["At Cr and Te, a coarser mesh of k-points may change the gradient by up to a quarter, or by 0.04 × 10²¹ V/m² where it is small."]}, "run_times": {"this_property": ["r²SCAN single point with electric field gradients, 2 runs (18 atoms, spin-polarised): 49 s (7×7×7 k-mesh) and 73 s (648 k-points) on 16 vCPUs (AMD EPYC)."]}}